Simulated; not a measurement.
{"formula": "FeTe2", "space_group": "Pnnm", "property": "self-trapping of a carrier as a small polaron", "of": {"carrier": "hole"}, "method": {"name": "r²SCAN supercell at one k-point, searched from several distortions in PBEsol, with the carrier's self-interaction avoided by taking its energy from an orbital of the distorted, neutral cell and its forces from a run with a twentieth of it", "program": "VASP 6.6.1, with our DFT code for the permittivities", "known_error": "In 34 cases in oxides and halides, of which only three were free holes, it agreed with measurement on whether a carrier traps itself."}, "notes": ["The values leave out spin–orbit coupling."], "caution": "The crystal's structure or ground state is in some doubt; see the notes after the results.", "structure": {"cell": {"a": 5.246, "b": 6.246, "c": 3.88}, "sites": [["Fe", "2a", 0, 0, 0], ["Te", "4g", 0.2241, 0.363, 0]], "relaxed_in": "r²SCAN", "starting_structure": "a calculated one from the Materials Project"}, "values": {"trapping_energy_eV": 0.0}, "ground_state": {"method": "r²SCAN", "program": "our DFT code", "energy_above_hull_meV_per_atom": 25, "magnetic_order": "none"}, "notes_on_the_results": {"notes": ["The supercell has 48 atoms, and its images lie 10.5 Å apart. In that cell, at one mean-value k-point, away from Γ, VASP relaxed five starting distortions with PBEsol, in which none bound the hole, and then the likeliest of them with r²SCAN. In r²SCAN, at that k-point, the undistorted cell's highest filled orbital is 57% on Fe and 43% on Te, counting only what lies within spheres about the atoms.", "No self-trapped hole was found. From the likeliest starting structure it spread too far to count as localised in both functionals, even when the forces that it exerts on the atoms were artificially increased. So the trapping energy is given as 0. A large polaron, wider than the cell, isn't ruled out.", "A starting distortion around a single atom was calculated for Fe and Te. The ions of Fe are kept low-spin, and the method hasn't been tested on them.", "The remaining notes are on the crystal's structure and ground state.", "In r²SCAN, a gap as narrow as this crystal's is often half the real one, or less."]}, "run_times": {"this_property": ["Our DFT code, r²SCAN single point (6 atoms, 72 k-points): 6 s on 4 vCPUs (AMD EPYC).", "Our DFT code, r²SCAN DFPT Γ-point phonons, permittivity and Born charges with their ground state (6 atoms, 200 k-points, further k-points of its own for the field's response): 41 s on 16 vCPUs (AMD EPYC)."]}}